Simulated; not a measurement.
{"formula": "RbCuCdO2", "space_group": "P2/c", "property": "band gap", "method": {"name": "HSE06, without phonons or spin–orbit coupling, but for the values that name the coupling", "program": "dft", "known_error": "In our tests on 80 compounds of Cu or Ag, HSE06 missed the measured gap by 0.35 eV on average, and was usually too narrow."}, "notes": ["Coordinates of k are in the reciprocal axes of the conventional cell.", "The remaining notes are on the crystal's structure and ground state.", "r²SCAN binds monovalent Cu in oxides too weakly against divalent Cu and the metal, by about 0.1 eV for each Cu atom in our test against measurement. So it makes Cu₂O unstable against CuO and Cu, though the real one is stable."], "values": {"band_gap_eV": 2.76, "gap_type": "indirect", "valence_top_at": "zone-boundary point k = (0, 0.5, 0)", "conduction_bottom_at": "Γ", "least_direct_gap_eV": 3.0, "least_direct_gap_at": "Γ", "band_gap_with_spin_orbit_eV": 2.75}, "structure": {"cell": {"a": 6.362, "b": 4.597, "c": 6.445, "beta": 102.82}, "sites": [["Rb", "2e", 0, 0.2799, 0.25], ["Cu", "2b", 0.5, 0.5, 0], ["Cd", "2f", 0.5, 0.9815, 0.25], ["O", "4g", 0.2983, 0.2142, 0.9639]], "relaxed_in": "r²SCAN", "starting_structure": "a calculated one from the Alexandria database"}, "ground_state": {"method": "r²SCAN", "program": "dft", "energy_above_hull_meV_per_atom": 48, "band_gap_eV": 1.81, "magnetic_order": "none"}, "notes_on_the_results": {"notes": ["The gap with spin–orbit coupling is HSE06's, less the 0.01 eV that the coupling takes from the gap in r²SCAN on this structure."]}, "run_times": {"this_property": ["HSE06 single point with band energies (10 atoms, 54 k-points, bands at 7 k-points): 11 s on 16 vCPUs (Intel Xeon).", "r²SCAN+SOC single point with band energies (10 atoms, 54 k-points, with a search for the band edges over many further k-points): 7 s on 16 vCPUs (Intel Xeon).", "Together these used 4.8 vCPU-minutes.", "Of these, the runs added for a study of the band edges with spin–orbit coupling (methods run: r²SCAN+SOC) used 1.9 vCPU-minutes.", "A calculation may also rest on runs that weren't added for it."]}}